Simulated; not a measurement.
{"series": "Core levels of the products of the adsorption of O3 on amorphous SiO₂", "what_changes": "how the surface is ended", "about": "These values are gathered from the members' own records, and the series may have further members that aren't given here. A pair of members is compared in the methods that have both. The methods disagree on it if two put it in opposite orders, each by more than any stated margin, and it's otherwise too close to tell if one is within that margin. Signs are counted likewise. A percentage is null where the mean size is within the margin. Agreement between methods doesn't show that they're right.", "quantities": [{"quantity": "O 1s binding energy from the clean face's vacuum level, in eV", "methods_and_checks": ["Plane-wave PAW DFT in VASP 6.6.1, as the difference of total energies with and without a core hole, corrected on a surface for the hole's periodic images. Each functional takes the same structure, which r²SCAN+rVV10 in our DFT code relaxed, mostly from a learned potential's proposal. Each element's binding energies are tied to one measured line, so the functionals' agreement on their size shows little, and it's their changes between members that test them. The runs have a frozen core, and on our test molecules r²SCAN's 2p shifts of Al, Si, P and S were on average 6 to 7% larger than all-electron PySCF's, by up to 0.6 eV, and some metals' were off by as large a share or more. A small shift whose initial- and final-state parts nearly cancel can be off by a larger one. A member with unlike atoms of an element gives the sort that its note names. Unless the quantity names an element, that atom can be of another element from one member to the next, as the one that binds comes first. Outside metals each face has its own zero, its vacuum level, so a change of binding energy between faces includes that of their potentials, and spectra wouldn't show it as it stands. Members can differ in their site and coverage, and their own records have the known errors."], "members": [{"member": "amorphous SiO₂ with 4.1 Si–CH₃ per nm²", "note": "1s of O in O2, bonded to O, and to C of the surface; its own record has a doubt; its sort is unchecked against measurements. Its energy was slow to settle, probably as electrons drifted into a level that the hole pulls down, so every functional's value may include some or all of that transfer.", "r²SCAN": 538.68, "HSE06": 538.79, "PBEsol": 538.69}, {"member": "amorphous SiO₂ with 2.1 OSiMe₃ and 2.1 OH per nm²", "note": "1s of O in O3, bonded to O, and to Si of the surface; its sort is unchecked against measurements", "r²SCAN": 537.51, "HSE06": 537.63, "PBEsol": 537.48}], "agreement": {"margin": 0.1, "all methods": {"on_each_member's_sign": {"agree": 2, "disagree": 0}, "on_each_pair's_order": {"agree": 1, "disagree": 0}}, "HSE06 against r²SCAN": {"on_each_member's_sign": {"agree": 2, "disagree": 0}, "on_each_pair's_order": {"agree": 1, "disagree": 0}, "mean_difference": 0.115, "mean_absolute_difference_as_percent_of_the_mean_size": 0.0, "mean_absolute_difference_in_changes_between_members_as_percent_of_their_mean_size": 0.9}, "PBEsol against r²SCAN": {"on_each_member's_sign": {"agree": 2, "disagree": 0}, "on_each_pair's_order": {"agree": 1, "disagree": 0}, "mean_difference": -0.01, "mean_absolute_difference_as_percent_of_the_mean_size": 0.0, "mean_absolute_difference_in_changes_between_members_as_percent_of_their_mean_size": 3.4}}}, {"quantity": "shift from free O3's O bonded to O, in eV", "methods_and_checks": ["Plane-wave PAW DFT in VASP 6.6.1, as the difference of total energies with and without a core hole, corrected on a surface for the hole's periodic images. Each functional takes the same structure, which r²SCAN+rVV10 in our DFT code relaxed, mostly from a learned potential's proposal. Each element's binding energies are tied to one measured line, so the functionals' agreement on their size shows little, and it's their changes between members that test them. The runs have a frozen core, and on our test molecules r²SCAN's 2p shifts of Al, Si, P and S were on average 6 to 7% larger than all-electron PySCF's, by up to 0.6 eV, and some metals' were off by as large a share or more. A small shift whose initial- and final-state parts nearly cancel can be off by a larger one. A member with unlike atoms of an element gives the sort that its note names. Unless the quantity names an element, that atom can be of another element from one member to the next, as the one that binds comes first. Outside metals each face has its own zero, its vacuum level, so a change of binding energy between faces includes that of their potentials, and spectra wouldn't show it as it stands. Members can differ in their site and coverage, and their own records have the known errors."], "members": [{"member": "amorphous SiO₂ with 4.1 Si–CH₃ per nm²", "note": "1s of O in O2, bonded to O, and to C of the surface; counted from free O3's O bonded to O; its own record has a doubt; its sort is unchecked against measurements. Its energy was slow to settle, probably as electrons drifted into a level that the hole pulls down, so every functional's value may include some or all of that transfer.", "r²SCAN": -3.07, "HSE06": -2.97, "PBEsol": -3.08}, {"member": "amorphous SiO₂ with 2.1 OSiMe₃ and 2.1 OH per nm²", "note": "1s of O in O3, bonded to O, and to Si of the surface; counted from free O3's O bonded to O; its sort is unchecked against measurements", "r²SCAN": -4.24, "HSE06": -4.13, "PBEsol": -4.3}], "agreement": {"margin": 0.1, "all methods": {"on_each_member's_sign": {"agree": 2, "disagree": 0}, "on_each_pair's_order": {"agree": 1, "disagree": 0}}, "HSE06 against r²SCAN": {"on_each_member's_sign": {"agree": 2, "disagree": 0}, "on_each_pair's_order": {"agree": 1, "disagree": 0}, "mean_difference": 0.105, "mean_absolute_difference_as_percent_of_the_mean_size": 2.9, "mean_absolute_difference_in_changes_between_members_as_percent_of_their_mean_size": 0.9}, "PBEsol against r²SCAN": {"on_each_member's_sign": {"agree": 2, "disagree": 0}, "on_each_pair's_order": {"agree": 1, "disagree": 0}, "mean_difference": -0.035, "mean_absolute_difference_as_percent_of_the_mean_size": 1.0, "mean_absolute_difference_in_changes_between_members_as_percent_of_their_mean_size": 4.3}}}, {"quantity": "shift from the substrate's own line, of a surface atom that the species has changed, in eV", "methods_and_checks": ["Plane-wave PAW DFT in VASP 6.6.1, as the difference of total energies with and without a core hole, corrected on a surface for the hole's periodic images. Each functional takes the same structure, which r²SCAN+rVV10 in our DFT code relaxed, mostly from a learned potential's proposal. Each element's binding energies are tied to one measured line, so the functionals' agreement on their size shows little, and it's their changes between members that test them. The runs have a frozen core, and on our test molecules r²SCAN's 2p shifts of Al, Si, P and S were on average 6 to 7% larger than all-electron PySCF's, by up to 0.6 eV, and some metals' were off by as large a share or more. A small shift whose initial- and final-state parts nearly cancel can be off by a larger one. A member with unlike atoms of an element gives the sort that its note names. Unless the quantity names an element, that atom can be of another element from one member to the next, as the one that binds comes first. Outside metals each face has its own zero, its vacuum level, so a change of binding energy between faces includes that of their potentials, and spectra wouldn't show it as it stands. Members can differ in their site and coverage, and their own records have the known errors."], "members": [{"member": "amorphous SiO₂ with 4.1 Si–CH₃ per nm²", "note": "2p3/2 of surface Si bonded to 3 O, and to O of the species; its sort is unchecked against measurements", "r²SCAN": -0.15, "HSE06": -0.11, "PBEsol": -0.13}, {"member": "amorphous SiO₂ with 2.1 OSiMe₃ and 2.1 OH per nm²", "note": "2p3/2 of surface Si bonded to O and 2 C, and to O of the species; its sort is unchecked against measurements", "r²SCAN": -1.99, "HSE06": -1.97, "PBEsol": -1.87}], "agreement": {"margin": 0.1, "all methods": {"on_each_member's_sign": {"agree": 2, "disagree": 0}, "on_each_pair's_order": {"agree": 1, "disagree": 0}}, "HSE06 against r²SCAN": {"on_each_member's_sign": {"agree": 2, "disagree": 0}, "on_each_pair's_order": {"agree": 1, "disagree": 0}, "mean_difference": 0.03, "mean_absolute_difference_as_percent_of_the_mean_size": 2.8, "mean_absolute_difference_in_changes_between_members_as_percent_of_their_mean_size": 1.1}, "PBEsol against r²SCAN": {"on_each_member's_sign": {"agree": 2, "disagree": 0}, "on_each_pair's_order": {"agree": 1, "disagree": 0}, "mean_difference": 0.07, "mean_absolute_difference_as_percent_of_the_mean_size": 6.5, "mean_absolute_difference_in_changes_between_members_as_percent_of_their_mean_size": 5.4}}}]}